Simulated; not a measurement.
{"formula": "Zn2Sn3O8", "space_group": "C2/m", "property": "band gap under pressure", "method": {"name": "r²SCAN, from cells of slightly less and more volume with the shape and atoms relaxed, at 0 K", "program": "dft", "known_error": "In our tests of r²SCAN on nine mostly stiff crystals without moments, the gap's dE/d ln V was on average 1.0 eV from the measured one and its dE/dP 7 meV per GPa, though a soft crystal's error per GPa can be many times that."}, "notes": ["The slopes leave out spin–orbit coupling, which can change them.", "The remaining notes are on the crystal's structure and ground state.", "The gap of an oxide of Zn, Cd, In or tetravalent Sn in r²SCAN is often half the real one."], "structure": {"cell": {"a": 10.149, "b": 6.315, "c": 5.4, "beta": 111.95}, "sites": [["Zn", "4i", 0.3298, 0, 0.8698], ["Sn", "2a", 0, 0, 0], ["Sn", "4h", 0, 0.262, 0.5], ["O", "4i", 0.115, 0, 0.7416], ["O", "4i", 0.3823, 0, 0.2626], ["O", "8j", 0.1106, 0.2366, 0.2538]], "relaxed_in": "r²SCAN", "starting_structure": "a calculated one from the Alexandria database"}, "values": {"gap_slope_with_pressure_meV_per_GPa": 34.6, "gap_slope_with_log_volume_eV": -4.4, "least_direct_gap_slope_with_log_volume_eV": -3.93, "hydrostatic_bulk_modulus_GPa": 127}, "ground_state": {"method": "r²SCAN", "program": "dft", "energy_above_hull_meV_per_atom": 84, "band_gap_eV": 1.98, "band_gap_with_spin_orbit_eV": 1.98, "magnetic_order": "none"}, "notes_on_the_results": {"notes": ["With 2% less and more volume (steps of 0.02 in ln V), and the shape and atoms relaxed, the pressure changes by +2.65 and −2.44 GPa, which is a bulk modulus of 127 GPa. Each 1% of volume changes a by 0.58%, b by 0.17% and c by 0.17%, and the angles too.", "The r²SCAN gap changes by +88 meV when squeezed and by −88 meV when stretched, so dE/d ln V is −4.40 eV and dE/dP is 34.6 meV per GPa.", "The least direct gap changes by +79 meV when squeezed and by −78 meV when stretched, so its dE/d ln V is −3.93 eV and its dE/dP is 30.9 meV per GPa."]}, "run_times": {"this_property": ["r²SCAN relaxation in a fixed cell, 7 runs (13 atoms, 252 k-points): from 11 s (1 step) to 19 s (4 steps) on 16 vCPUs (AMD EPYC), summing to 1.9 min.", "r²SCAN single point with band energies, 3 runs (13 atoms, 60 k-points, bands at 69 k-points): 12 to 17 s each on 4 vCPUs (AMD EPYC), summing to 44 s.", "Together these used 33 vCPU-minutes."]}}